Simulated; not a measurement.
{"formula": "La3Ru2Cu2Ge4", "space_group": "Immm", "property": "plasma frequency and Fermi velocity", "method": {"name": "r²SCAN", "program": "The DFT code and BoltzTraP2 26.3.1", "known_error": "In our tests on 28 metals, its plasma frequencies missed the measured ones by 13% in the median and were mostly too high, most of all in the magnets Fe and FeSn, at 1.7 and 2.6 times the measured."}, "notes": ["BoltzTraP2 interpolated the bands from 433 irreducible k-points. The sums over the Fermi surface are at 300 K, without spin–orbit coupling. The plasma frequency is Drude's, unscreened. All electrons are taken to have one mean free path λ, which isn't calculated. Correlations that make electrons heavier are left out."], "values": {"plasma_frequency_eV": 2.61, "rms_fermi_velocity_1e5_m_per_s": 3.52, "resistivity_times_mean_free_path_1e-16_ohm_m2": 26.9, "lowest_plasma_frequency_eV": 2.42, "highest_plasma_frequency_eV": 2.72, "resistivity_times_mean_free_path_along_best_axis_1e-16_ohm_m2": 23.2, "resistivity_times_mean_free_path_along_worst_axis_1e-16_ohm_m2": 29.6}, "structure": {"cell": {"a": 4.284, "b": 4.348, "c": 24.224}, "sites": [["La", "2a", 0, 0, 0], ["La", "4j", 0.5, 0, 0.1523], ["Ru", "4i", 0, 0, 0.2487], ["Cu", "4j", 0.5, 0, 0.4022], ["Ge", "4i", 0, 0, 0.4476], ["Ge", "4j", 0.5, 0, 0.2998]], "relaxed_in": "r²SCAN", "starting_structure": "a calculated one from the Open Quantum Materials Database"}, "ground_state": {"method": "r²SCAN", "program": "dft", "energy_above_hull_meV_per_atom": 14, "magnetic_order": "none"}, "notes_on_the_results": {"notes": ["The plasma frequency is 2.72 eV along c, 2.68 along b and 2.42 along a, with a root mean square of 2.61. On their own k-mesh, these sums have 0.43 states per eV and atom at the Fermi level.", "The resistivity times λ is 23.2 × 10⁻¹⁶ Ω m² along b, 28.9 along c and 29.6 along a, with a harmonic mean of 26.9."]}, "run_times": {"this_property": ["r²SCAN single point with band energies, 5 runs (11 atoms, 200 k-points): from 13 s (bands at 157 k-points) to 30 s (bands at 320 k-points) on 16 vCPUs (AMD EPYC), summing to 1.9 min.", "BoltzTraP2, band interpolation and Boltzmann transport, 3 runs (11 atoms, 7 bands): from 4 s (75 irreducible k-points) to 5 s (433 irreducible k-points) on 4 vCPUs (AMD EPYC), summing to 13 s.", "Together these used 31 vCPU-minutes."]}}